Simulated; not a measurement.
{"formula": "Cs2NaAmF6", "space_group": "Fm-3m", "property": "electric field gradients and quadrupole couplings", "method": {"name": "r²SCAN", "program": "dft", "known_error": "In our tests on 74 crystals, none a known magnet or with a U, 83 quadrupole couplings lay typically 10% from the measured ones, but small ones can be far off, and in four salts with nearly degenerate d orbitals Fe's Mössbauer splittings were mostly 1.6 to 3 times too large."}, "notes": ["The gradients are for atoms at rest. Vzz is the tensor's principal value of largest size. A coupling is the size of eQVzz/h, for the isotope's tabulated quadrupole moment Q (Stone, IAEA, INDC(NDS)-0833, 2021).", "Spin–orbit coupling is left out, which can move the gradients at and beside Am. In our tests it moved some heavy elements' by next to nothing, and Bi's in Bi₂Se₃ by over half.", "The gradients are those of the magnetic state, whose order, uneven filling of the orbitals or slight distortion can give a site a gradient or an asymmetry that the structure's symmetry forbids. Where it makes a site's atoms differ, the largest is given. An NQR line leaves out the hyperfine field of that order, which would split it.", "The remaining notes are on the crystal's structure and ground state.", "Nearly all the compounds of Am from which the hull is built are copies of like elements' compounds, so a missing competing phase is likelier than usual.", "A partly filled 5f shell has several states in r²SCAN, and a calculation can end in one that is up to 0.1 eV per atom above the lowest, with another gap and another ranking of the magnetic orders. In our tests against measurement, r²SCAN bound trivalent americium too weakly, by about 0.8 eV for each Am atom, and tetravalent by 0.4. So it can make americium divalent where it really isn't.", "The ground state's moments on americium are the spins alone, without the orbital moments that spin–orbit coupling brings. In trivalent americium, the usual kind, the orbital moment cancels the spin, so americium may really have no moment.", "r²SCAN puts the filled 5f levels of americium too high and the empty ones too low, so the real gap may be much wider than r²SCAN's, as it was by 1.5 to 2 eV in our tests of three dioxides.", "With spin–orbit coupling a gap in r²SCAN is usually too narrow, so it needn't be nearer the real one than the gap without.", "r²SCAN can choose the wrong magnetic order, or give one to a crystal that really has none."], "caution": "The crystal's structure or ground state is in some doubt; see the notes after the results.", "structure": {"cell": {"a": 9.174}, "sites": [["Cs", "8c", 0.25, 0.25, 0.25], ["Na", "4a", 0, 0, 0], ["Am", "4b", 0.5, 0.5, 0.5], ["F", "24e", 0.2519, 0, 0]], "relaxed_in": "r²SCAN", "starting_structure": "a guess, made by putting other elements into another crystal's structure, with its cell estimated from like compounds, by learned potentials and a fit to DFT's volumes"}, "values": {"sites": {"Cs": {"Vzz_1e21_V_per_m2": -0.3, "asymmetry": 0.0, "isotope": "133Cs", "quadrupole_coupling_size_MHz": 0.025, "highest_NQR_line_MHz": 0.005}, "Na": {"Vzz_1e21_V_per_m2": -0.071, "asymmetry": 0.0, "isotope": "23Na", "quadrupole_coupling_size_MHz": 0.18, "highest_NQR_line_MHz": 0.09}, "Am": {"Vzz_1e21_V_per_m2": null}, "F": {"Vzz_1e21_V_per_m2": 1.38, "asymmetry": 0.14, "Vzz_axis": "towards a neighbouring Na"}}}, "ground_state": {"method": "r²SCAN", "program": "dft", "energy_above_hull_meV_per_atom": 13, "magnetic_order": "ferromagnetic", "kind_of_order_is_decided_in_this_method": false}, "notes_on_the_results": {"notes": ["In 10²¹ V/m², Vzz comes out as +11.8 (asymmetry 0.00) at Am. That isn't given as a value, since the f shell may be partly filled, and this calculation can't be relied on for which of its orbitals are filled.", "Among the atoms of F, Vzz lies along 3 different directions.", "By Löwdin's projections, F's p orbital along the axis of Vzz holds 1.86 electrons, and the two across it 1.88 each on average. These counts move charge from anions to cations, so they compare only between sites with like neighbours, and to about 0.03 electron. In our tests an imbalance of under 0.2 electron followed the gradient poorly.", "The remaining notes are on the crystal's structure and ground state.", "The magnetic order is undecided, since the lowest states are too close to rank with confidence.", "A distortion to a lower symmetry strains the crystal by up to 1.1% and shifts atoms by up to 0.04 Å, which is averaged out in the structure that is given."]}, "run_times": {"this_property": ["r²SCAN single point with electric field gradients (10 atoms, 6×6×6 k-mesh, spin-polarised): 55 s on 4 vCPUs (Intel Xeon).", "r²SCAN single point (10 atoms, 6×6×6 k-mesh, spin-polarised): 60 s on 4 vCPUs (Intel Xeon).", "Together these used 7.7 vCPU-minutes."]}}